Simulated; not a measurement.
{"formula": "Tl3Ce2NpSe6", "space_group": "C2/m", "property": "a calculation that gave no result", "of": {"calculation": "a fit to the energies of spin orders", "settings": {"transition": "Curie"}}, "method": {"name": "a fit to the energies of spin orders, for the crystal as relaxed in r²SCAN+rVV10", "program": "The DFT code for the ground state"}, "notes": ["The remaining notes are on the crystal's structure and ground state.", "r²SCAN leaves the 4f electron of trivalent Ce at the Fermi level, which can make an insulator a metal. A partly filled 4f shell has several states in r²SCAN, and a calculation can end in one that is up to 0.1 eV per atom above the lowest.", "A partly filled 5f shell has several states in r²SCAN, and a calculation can end in one that is up to 0.1 eV per atom above the lowest, with another gap and another ranking of the magnetic orders.", "The ground state's moments on neptunium are the spins alone, without the orbital moments that spin–orbit coupling brings. The real moments on neptunium, and their order, may be quite different, or they may vanish.", "r²SCAN puts the filled 5f levels of neptunium too high and the empty ones too low, so the real gap may be much wider than r²SCAN's.", "With spin–orbit coupling a gap in r²SCAN+rVV10 is usually too narrow, so it needn't be nearer the real one than the gap without.", "r²SCAN+rVV10 can choose the wrong magnetic order, or give one to a crystal that really has none."], "caution": "The crystal's structure or ground state is in some doubt; see the notes after the results.", "structure": {"cell": {"a": 7.47, "b": 12.939, "c": 8.018, "beta": 108.1}, "sites": [["Tl", "2a", 0, 0, 0], ["Tl", "4g", 0, 0.3329, 0], ["Ce", "4h", 0, 0.1666, 0.5], ["Np", "2d", 0, 0.5, 0.5], ["Se", "4i", 0.2413, 0, 0.7126], ["Se", "8j", 0.2354, 0.3352, 0.7114]], "relaxed_in": "r²SCAN+rVV10", "starting_structure": "a calculated one from the Alexandria database"}, "ground_state": {"method": "r²SCAN+rVV10", "program": "dft", "energy_above_hull_meV_per_atom": 0, "magnetic_order": "ferromagnetic", "kind_of_order_is_decided_in_this_method": false}, "notes_on_the_results": {"notes": ["The calculation in r²SCAN+rVV10 gave no ordering temperature. The couplings were to be fitted to the energies of collinear orders. 16 runs were made, in cells of up to 24 atoms, of which 3 are left out, for moments that changed their sizes or directions. The k-meshes have 30 to 60 points. That leaves too few to fix the couplings, so there are no values. Spins that turn over or change size with their order don't follow a Heisenberg model.", "The remaining notes are on the crystal's structure and ground state.", "The magnetic order is undecided, since the lowest states are too close to rank with confidence."]}, "run_times": {"this_calculation": ["r²SCAN+rVV10 single point, 16 runs (spin-polarised): from 83 s (12 atoms, 60 k-points) to 53 min (24 atoms, 32 k-points) on 16 vCPUs (Intel Xeon), summing to 3.1 h.", "r²SCAN+rVV10 single point, with its SCF unconverged (24 atoms, 32 k-points, spin-polarised): 6.7 min on 16 vCPUs (Intel Xeon).", "Together these used 52 vCPU-hours."]}}